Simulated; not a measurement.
{"material": "R-3m Ti₅Al₂C₃(0001) on Pm-3m YbIn(111)", "family": "joints between two conductors", "design": {"substrate": "YbIn", "film": "Ti5Al2C3", "fit": 1}, "method": "One abrupt interface between two stoichiometric slabs in vacuum, at 0 K, with the film strained to the substrate. Indices are on the axes of each space group's standard setting. Each crystal was relaxed beforehand in r²SCAN+rVV10 in VASP. The learned potential PET-MAD ranked its faces and endings, and with D3 chose the arrangement, and but for magnetic metals and some other magnets set the film's thinning and inner displacements and each slab's far face, which DFT holds as they are. r²SCAN+rVV10 in our DFT code (PAW, 480 eV, dipole correction) relaxed up to 6 Å on each side of the interface, and the same atoms of each slab alone, for up to three pairs of endings. The values are those of the pair with the highest work of separation less the cost of its two cuts, which is the potential's less what the bare slabs gain in DFT.", "check_against_measurements": {"summary": "The works were compared with published values for 30 pairs. The 6 pairs of solid elements, whose values rest on estimated surface energies, were 0.27 J/m² off (root mean square), but the 24 of a metal on a carbide, nitride or boride, mostly measured as liquid drops and then raised by 28% (the median by which the solid metals' calculated surface energies exceed their liquids' measured surface tensions), were 1.3 J/m² too high on average, and their differences hardly beat predicting none (1.15 against 1.26 J/m²). The work functions of 41 faces, nearly all of elements, were 0.31 eV off, and 0.11 eV too low on average. Works between other compounds, and the distance, are unchecked. About a fifth of the library was added after this comparison: most of its magnets, ordered alloys and semimetals, every crystal of over 24 atoms, and those with Pr, Nd or a noble gas.", "properties": {"work of separation": {"bar": "missed, with an error in a change of 1.18 J/m², against a bar of 0.45 and 1.44 for predicting no change", "least_change_taken_as_resolved": "1.45 J/m²"}, "contact potential": {"bar": "missed, with an error in a change of 0.41 eV, against a bar of 0.30 and 0.82 for predicting no change", "least_change_taken_as_resolved": "0.45 eV"}}}, "warnings": ["Nothing tests how far the two crystals would react in time, or whether this interface could be grown. Other faces, endings or oxygen contents can give very different values."], "caution": "Some of these results are doubtful; see the notes after them.", "substrate": {"formula": "YbIn", "space_group": "Pm-3m", "lattice_lengths_A": [3.741, 3.741, 3.741], "face": "(111)", "cells_in_the_ending": 1, "outer_planes_before_relaxing": "In, Yb at 1.1 Å, In at 2.2 Å", "on_the_relaxed_bare_face": "each element's outermost atom lies at a depth of 0.0 Å for In and 0.9 Å for Yb", "bare_work_function_eV": 4.28}, "film": {"formula": "Ti5Al2C3", "space_group": "R-3m", "lattice_lengths_A": [3.061, 3.061, 48.44], "face": "(0001)", "cells_in_the_ending": 1, "outer_planes_before_relaxing": "Ti, C at 1.1 Å, Ti at 2.4 Å", "on_the_relaxed_bare_face": "each element's outermost atom lies at a depth of 0.0 Å for Ti, 1.0 Å for C and 7.0 Å for Al", "note": "The lattice lengths are the unstrained crystal's, and the bare levels the strained film's.", "bare_work_function_eV": 4.83}, "fit": "3 cells of Ti₅Al₂C₃(0001) on 1 of YbIn(111), with [1-100] along [10-1], in 24.2 Å² and 42 atoms; the film is strained by −0.2% and −0.2% in the plane and +0.2% along its normal", "values": {"work_of_separation_J_per_m2": 2.89, "shortest_distance_across_A": 2.95, "contact_potential_eV": 0.55}, "standard_errors": {}, "definitions": {"work_of_separation_J_per_m2": "The energy to part the interface into two relaxed slabs, with the film still strained.", "shortest_distance_across_A": "The shortest distance between an atom of the substrate and one of the film.", "contact_potential_eV": "The film's work function less the substrate's, on the bare faces that join."}, "search": ["the learned potential PET-MAD, with D3's dispersion, relaxed 48 placings of 6 pairs of endings, and has a work of separation of 3.33 J/m² for this one", "YbIn ends, before relaxing and in one cell of its face, in In, Yb at 1.1 Å, In at 2.2 Å", "Ti₅Al₂C₃ ends, before relaxing and in one cell of its face, in Ti, C at 1.1 Å, Ti at 2.4 Å", "the potential has no spin, and was given Ca in place of Yb"], "other_endings": ["in the same DFT with YbIn ending in Yb, In at 1.1 Å, Yb at 2.2 Å, which ranks 0.66 J/m² behind: contact potential +2.26 eV and work of separation 2.24 J/m², with a bare work function of 2.57 eV for YbIn and Ti–In nearest across (its joined cell's furthest atom, of In, moved 0.74 Å)", "in the same DFT with Ti₅Al₂C₃ ending in Al, Ti at 2.3 Å, which ranks 0.87 J/m² behind: contact potential +0.00 eV and work of separation 2.03 J/m², with a bare work function of 4.28 eV for Ti₅Al₂C₃ and Al–In nearest across (its joined cell's furthest atom, of Yb, moved 0.20 Å)"], "bonding": "shortest distance across 2.95 Å (Ti–In, the film's atom first); contacts within 1.17 times their covalent radii and 0.7 Å of both atoms' shortest: Ti–In 24.8 per nm² at 2.95–3.04 Å", "structure": {"cell_A": [[5.29, 0.0, 0.0], [-2.645, 4.582, 0.0], [0.0, 0.0, 43.2]], "symbols": "Yb In Yb In Yb In Yb In Yb In Yb In Al Ti C Ti Al Ti C Ti C Ti Al Ti C Ti Al Ti C Ti C Ti Al Ti C Ti Al Ti C Ti C Ti", "substrate_atoms": 12, "positions_from_the_learned_potential_A": [[5.29, 0.0, 7.46], [-0.0, 3.06, 8.59], [2.64, 1.53, 9.68], [0.0, 0.0, 10.76], [-0.0, 3.05, 11.92], [2.65, 1.53, 13.04], [-0.0, 0.0, 14.12], [-0.0, 3.06, 15.16], [2.64, 1.53, 16.35], [0.0, 0.01, 19.49], [0.0, 3.07, 18.47], [2.64, 1.54, 19.57], [0.9, 1.53, 35.74], [2.65, 1.53, 33.51], [1.77, 0.01, 32.35], [0.89, 1.53, 31.2], [2.65, 1.54, 28.95], [0.88, 1.54, 26.66], [1.76, 0.01, 25.59], [2.64, 1.54, 24.3], [0.88, 1.54, 23.0], [1.75, 0.03, 21.94], [-1.75, 3.06, 35.74], [0.01, 3.06, 33.51], [-0.88, 1.53, 32.35], [-1.76, 3.06, 31.2], [0.0, 3.06, 28.95], [-1.76, 3.07, 26.66], [-0.88, 1.54, 25.59], [-0.0, 3.07, 24.29], [-1.77, 3.06, 23.0], [4.39, 1.52, 21.94], [3.54, 0.01, 35.74], [0.01, 0.01, 33.51], [1.77, 3.06, 32.35], [3.53, 0.01, 31.2], [0.0, 0.01, 28.95], [3.53, 0.01, 26.66], [1.76, 3.07, 25.59], [-0.0, 0.01, 24.3], [3.53, 0.01, 23.0], [1.78, 3.07, 21.94]], "relaxed_positions_A": [[5.29, 0.0, 7.46], [-0.0, 3.06, 8.59], [2.64, 1.53, 9.68], [0.0, 0.0, 10.76], [-0.0, 3.05, 11.92], [2.65, 1.53, 13.04], [0.0, 0.0, 14.12], [-0.0, 3.06, 15.18], [2.64, 1.54, 16.3], [0.0, 0.02, 19.4], [0.01, 3.08, 18.47], [2.65, 1.55, 19.5], [0.89, 1.52, 35.68], [2.65, 1.52, 33.44], [1.76, -0.0, 32.28], [0.88, 1.52, 31.14], [2.64, 1.53, 28.89], [0.88, 1.53, 26.6], [1.76, 0.01, 25.52], [2.64, 1.53, 24.24], [0.88, 1.53, 22.93], [1.76, 0.01, 21.87], [-1.75, 3.05, 35.68], [0.0, 3.05, 33.44], [-0.88, 1.52, 32.28], [-1.76, 3.05, 31.14], [-0.0, 3.05, 28.89], [-1.77, 3.06, 26.6], [-0.88, 1.53, 25.52], [-0.0, 3.06, 24.23], [-1.77, 3.06, 22.93], [4.41, 1.53, 21.87], [3.54, -0.0, 35.68], [0.0, -0.0, 33.44], [1.76, 3.05, 32.28], [3.53, -0.0, 31.14], [-0.0, 0.0, 28.89], [3.52, 0.0, 26.6], [1.76, 3.06, 25.52], [-0.0, 0.01, 24.24], [3.52, 0.01, 22.93], [1.76, 3.06, 21.87]], "largest_force_eV_per_A": 0.036}, "notes_on_the_results": {"warnings": ["The joined cell has rearranged, moving an atom of In in YbIn by 2.0 Å, and another search could end elsewhere.", "The crystals have begun to react or mix, and the values include that. These atoms have lost at least half of their shortest bonds to their own crystal, and are bonded to the other: 1 In of YbIn (from Yb to Ti)."]}, "run_times": ["structure search with the learned potential PET-MAD and D3 (42 atoms): 114 s on 16 vCPUs (AMD EPYC).", "r²SCAN+rVV10 relaxation of a slab in our DFT code, 5 runs (12 to 42 atoms): 124 to 772 s each on 16 vCPUs (Intel Xeon).", "r²SCAN+rVV10 single point of a slab in our DFT code, 5 runs (12 to 42 atoms): 85 to 777 s each on 16 vCPUs (AMD EPYC, Intel Xeon).", "r²SCAN+rVV10 relaxation of a slab in our DFT code, 2 runs (30 atoms): 72 to 83 s each on 16 vCPUs (Intel Xeon).", "r²SCAN+rVV10 single point of a slab in our DFT code, 2 runs (30 atoms): 76 to 84 s each on 16 vCPUs (Intel Xeon)."]}